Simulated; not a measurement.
{"formula": "TaP2O7", "space_group": "Pa-3", "property": "orbital make-up of the electronic states", "method": {"name": "r²SCAN, with Löwdin's projections of the states", "program": "our DFT code", "known_error": "In our tests on 61 crystals, our DFT code and VASP agreed within 0.05 eV on a centre and 1 point on a share nine times in ten, but another choice of orbitals often changes a share by 10 to 60% of itself, and typically moves a centre by 0.1 eV, or by 0.3 for an early metal's d and 0.7 for a metal's p."}, "notes": ["Our DFT code projects the states on free atoms' orbitals, made orthogonal by Löwdin's method, and our own script averages over energy, so counts and shares are approximate.", "A shell's centre is the mean energy of the middle 80% of its filled states, over all its element's atoms, and its marks are the means around their 10% and 90% points. Its count includes its share of the bonds, so a formally empty shell has one too.", "Energies are from the valence-band top, and states are counted down to −12 eV. A shell may have gaps between its marks, so its centre is a mean and needn't be a level. Weight in a distant band can pull a mark far out, and the centre too.", "The shares of the highest filled and the lowest empty state are means over any states that are degenerate with them. Those within 0.3 eV can differ, since a flatter band nearby can outweigh that state.", "The rest of the states lies in shells that aren't named, such as most elements' outer s, or in no orbital, as between the atoms. Most metals' empty p shells aren't projected on, so their neighbours' counts and shares take in part of that weight.", "These states are calculated without spin–orbit coupling, which would split Ta 5d.", "The remaining notes are on the crystal's structure and ground state.", "The magnetic orders were compared without spin–orbit coupling, which is strong on Ta, and can change which is lowest.", "r²SCAN can choose the wrong magnetic order, or give one to a crystal that really has none."], "caution": "Some of these results are doubtful; see the notes after them.", "structure": {"cell": {"a": 8.355}, "sites": [["Ta", "4a", 0, 0, 0], ["P", "8c", 0.3911, 0.3911, 0.3911], ["O", "4b", 0.5, 0.5, 0.5], ["O", "24d", 0.0568, 0.7203, 0.4174]], "relaxed_in": "r²SCAN", "starting_structure": "a calculated one from the Materials Project"}, "values": {"filled_shells": {"Ta 5d": {"electrons_per_atom": 2.4, "centre_eV": -5.87, "lower_mark_eV": -11.0, "upper_mark_eV": -0.1}, "P 3p": {"electrons_per_atom": 0.9, "centre_eV": -9.33, "lower_mark_eV": -11.3, "upper_mark_eV": -6.1}, "O 2p": {"electrons_per_atom": 4.7, "centre_eV": -7.15, "lower_mark_eV": -10.5, "upper_mark_eV": -5.0}}, "shares_within_0.3_eV_of_the_valence_band_top_percent": {"Ta 5d": 74, "O 2p": 16, "P 3p": 5, "the rest": 5}, "shares_within_0.3_eV_of_the_conduction_band_bottom_percent": {"Ta 5d": 75, "O 2p": 14, "P 3p": 6, "the rest": 6}, "shares_of_the_highest_filled_state_percent": {"Ta 5d": 73, "O 2p": 18, "P 3p": 5, "the rest": 4}, "shares_of_the_lowest_empty_state_percent": {"Ta 5d": 74, "O 2p": 11, "P 3p": 8, "the rest": 7}, "other_spins_edge_below_the_valence_band_top_eV": 4.63, "other_spins_edge_above_the_conduction_band_bottom_eV": 0.36, "top_and_bottom_have_opposite_spins": false}, "ground_state": {"method": "r²SCAN", "program": "our DFT code", "energy_above_hull_meV_per_atom": 87, "magnetic_order": "ferromagnetic"}, "notes_on_the_results": {"notes": ["What a shell has below the lowest energy that is counted, as in the 2s bands of N, O and F, is left out, so its count can be short. That limit may run through a band here, so the marks and centres of P 3p and O 2p may depend on it.", "The remaining notes are on the crystal's structure and ground state.", "Another structure of this formula, one built by analogy with a form of VP₂O₇, in space group P2_1, lies 15 meV per atom below the crystal.", "A distortion to a lower symmetry strains the crystal by up to 1.3% and shifts atoms by up to 0.03 Å, which is averaged out in the structure that is given.", "Without a U, the gap in r²SCAN of a compound with moments on an open d shell can be several times too narrow."]}, "run_times": {"this_property": ["Our DFT code, r²SCAN single point with density of states (40 atoms, 4×4×4 k-mesh, 7×7×7 k-mesh for the density of states, spin-polarised): 4.5 min on 16 vCPUs (Intel Xeon)."]}}